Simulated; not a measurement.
{"material": "amorphous SiO₂/largely crystalline HfO₂ with an oxide layer of 50% Ta and 50% Tl", "family": "dipole layers between amorphous silica and largely crystalline hafnia", "design": {"dopant": "Tl", "codopant": "Ta", "share": 50}, "added_cations_1e14_per_cm2": {"Ta": 3.63, "Tl": 3.63}, "method": "Learned potentials made this structure. NEP89 quenched the two films, and PET-MAD relaxed them, and then, with every mass set to 25 u, melted the middle of the stack at 5000 K, held it at 3200 K for 4.5 ps, cooled it to 1400 K in 9 ps and then to 100 K, and relaxed it. r²SCAN at 500 eV (PAW, Γ point, dipole correction) then relaxed it for up to 12 steps, towards 0.12 eV/Å. Atoms tagged 0 stayed where the potentials put them, and those tagged 2 moved as one body. The undoped stacks' and crystalline oxides' values were calculated beforehand in the DFT code, with the same PAW files. A threshold shift is the vacuum step of a blank, which is the same stack with a layer of HfO₂, less this stack's.", "check_against_measurements": "This method missed its check: for six elements, differences between mean shifts were 0.32 V off, where 0.25 was allowed and predicting no change gives 0.44. That supports a large change's direction, and not its size. The other quantities are unchecked. No measured shift was compared for Tl.", "limits": "There is no silicon channel, gate metal or fixed charge, and the layer was put at the interface by hand. The potentials have no explicit long-range electrostatics. PET-MAD's energies favour large dipoles more than r²SCAN's do, so it probably exaggerates differences between layers. The slab's free faces can set its gap. The melt's height is fixed by an assumed volume for each oxide, which the added thickness mostly repeats.", "note": "This is one small glass. Its step scatters from glass to glass by 0.6 to 1.2 V, depending on the layer, so only the mean of many is a prediction. A state's shares are as the DFT code divides it among the atoms, and another division would give other shares.", "zero_of_the_shifts": "The blank only adds HfO₂ to HfO₂, which should shift nothing, yet its vacuum step lies 0.26 ± 0.05 V from that of the stack with no layer, for an unknown cause. So the zero of these shifts is unsure by about that much, and those from the blank were mostly more negative than the measured ones.", "threshold_shift_of_all_cells_V": {"mean": -0.627, "standard_error": 0.073, "cells": 128, "mean_from_the_stack_with_no_layer": -0.362}, "r2SCAN": {"vacuum_step_hafnia_less_silica_eV": -1.055, "slab_gap_eV": 3.706, "highest_filled_state_shares": {"O": 0.92, "Si": 0.08, "Hf": 0.0, "Ta": 0.0, "Tl": 0.0}, "lowest_empty_state_shares": {"O": 0.36, "Si": 0.01, "Hf": 0.11, "Ta": 0.5, "Tl": 0.02}, "threshold_shift_V": -0.439, "largest_force_left_eV_per_angstrom": 0.113, "dopants": {"Ta": {"effective_coordination_number": 5.14, "oxygen_bond_angstrom": 1.949, "share_of_its_oxygens_on_Si": 0.24, "share_of_its_oxygens_on_Hf": 0.71}, "Tl": {"effective_coordination_number": 2.63, "oxygen_bond_angstrom": 2.555, "share_of_its_oxygens_on_Si": 0.11, "share_of_its_oxygens_on_Hf": 0.56}}, "Si_O_Si_bridges": 44, "oxygens_on_one_Si": 7, "O_O_bonds": 0}, "HSE06_on_that_structure": {"vacuum_step_hafnia_less_silica_eV": -1.084, "slab_gap_eV": 4.819}, "structure_from_the_learned_potentials": {"cell_angstrom": [10.5, 10.5, 29.0], "elements": "O Si Si O O Si Si O O Si O O Si O O O O O Si O O O O O O O O O Si O O Si O O O Si Si O O O Si O O O Si O O Si O O Si Si Si O Si O O O O Si O O Si Si Si O Si Si O O O O Hf Hf O Hf Hf O O O Hf Hf O O O O O O O O O O Hf O O O Hf Hf Hf O O O O O O Hf O Hf O O O O O O O O O Hf Hf Hf O O O Hf O O O Hf O O Hf Hf Hf O O Hf O O Hf O O Hf O Hf O Ta Ta O Tl O Tl Ta O O Tl O O Tl Ta O O O O O", "tags": "10001011111010010011000010101010111011110000100001011100011010100010011012111211221212221212222112122111222112121122222121111112121121222211112211111111111111111111", "positions_angstrom": [[10.14, 0.197, 9.623], [2.773, 7.508, 5.906], [5.548, 6.995, 6.71], [3.584, 1.217, 7.651], [2.667, 0.938, 10.305], [3.217, 6.475, 8.417], [10.389, 5.118, 10.42], [2.834, 2.886, 12.017], [4.597, 10.006, 9.369], [5.78, 9.986, 8.247], [8.342, 2.434, 9.041], [2.497, 7.604, 7.506], [2.283, 1.364, 11.845], [8.548, 8.969, 5.748], [0.393, 4.509, 6.485], [10.0, 9.343, 11.792], [6.854, 7.806, 7.222], [10.115, 5.268, 8.848], [3.849, 0.944, 9.215], [5.341, 9.618, 6.846], [9.142, 8.653, 8.319], [6.147, 5.694, 5.949], [2.276, 0.732, 5.519], [8.913, 0.657, 7.286], [1.353, 4.437, 10.564], [10.33, 0.14, 5.141], [0.663, 1.263, 11.881], [8.212, 4.478, 7.192], [9.94, 0.43, 11.215], [4.796, 1.503, 5.369], [9.268, 4.068, 11.025], [2.027, 4.667, 6.439], [3.02, 6.807, 9.982], [0.67, 10.439, 14.496], [5.022, 1.992, 9.614], [0.05, 9.358, 8.739], [5.404, 3.551, 9.44], [4.548, 7.657, 12.126], [9.551, 8.772, 15.71], [1.838, 7.915, 12.07], [6.69, 4.342, 6.649], [7.545, 0.778, 5.025], [4.416, 7.71, 5.754], [2.776, 3.269, 6.029], [9.741, 10.311, 15.195], [5.593, 3.934, 7.792], [2.401, 5.958, 5.471], [9.656, 5.201, 7.3], [9.346, 6.672, 6.69], [8.642, 1.498, 11.389], [8.824, 0.057, 5.754], [2.85, 4.28, 11.188], [0.433, 8.052, 11.266], [0.84, 8.395, 9.733], [1.202, 10.078, 5.846], [2.55, 5.073, 7.927], [4.798, 6.534, 8.071], [10.245, 6.549, 11.216], [4.12, 4.299, 10.124], [6.364, 1.635, 5.782], [6.722, 3.634, 10.485], [6.475, 1.238, 7.364], [8.22, 2.908, 10.586], [3.366, 1.736, 6.136], [7.773, 1.135, 8.348], [0.888, 9.844, 7.437], [3.192, 7.064, 11.595], [8.456, 7.984, 7.014], [6.737, 3.186, 5.537], [3.059, 5.518, 12.207], [7.126, 10.353, 9.15], [1.851, 8.677, 5.253], [4.531, 3.45, 19.86], [4.604, 2.235, 23.549], [6.951, 8.466, 15.606], [8.074, 3.324, 19.881], [1.23, 8.342, 19.88], [2.853, 1.087, 23.973], [8.043, 9.985, 18.462], [9.945, 6.322, 16.455], [2.851, 10.152, 22.446], [6.356, 10.151, 22.444], [0.749, 4.317, 18.232], [4.604, 3.488, 21.967], [6.76, 5.845, 16.5], [6.356, 8.778, 23.914], [9.854, 8.777, 23.925], [8.115, 8.74, 21.963], [6.304, 9.86, 20.318], [2.852, 6.339, 23.974], [8.231, 6.29, 14.219], [4.604, 0.763, 22.158], [9.851, 4.897, 22.45], [8.103, 6.016, 22.154], [6.355, 1.086, 23.972], [2.996, 7.413, 20.005], [9.857, 0.612, 18.658], [4.603, 7.486, 23.546], [4.63, 8.417, 19.808], [1.096, 8.74, 21.963], [8.106, 3.49, 21.965], [7.618, 3.092, 15.281], [9.9, 9.862, 20.293], [2.854, 0.485, 16.354], [1.103, 0.767, 22.157], [2.85, 4.899, 22.452], [4.602, 6.013, 22.159], [1.137, 3.229, 19.851], [9.736, 2.11, 19.993], [6.355, 3.528, 23.92], [4.869, 4.807, 18.302], [8.106, 0.766, 22.154], [4.622, 1.963, 18.353], [9.886, 7.32, 20.042], [1.102, 3.488, 21.97], [2.849, 8.779, 23.914], [6.353, 6.338, 23.973], [8.106, 2.233, 23.548], [6.353, 4.9, 22.449], [5.361, 9.118, 16.463], [4.605, 8.738, 21.963], [4.645, 9.903, 18.308], [5.179, 7.519, 17.792], [6.301, 0.746, 18.784], [2.103, 8.332, 15.424], [1.135, 1.606, 18.419], [9.84, 4.617, 20.354], [8.105, 7.486, 23.545], [6.359, 4.696, 20.289], [9.849, 3.526, 23.924], [0.677, 7.99, 16.692], [2.954, 0.779, 18.588], [1.1, 7.487, 23.547], [2.822, 4.542, 20.312], [9.85, 6.334, 23.975], [9.854, 10.148, 22.448], [9.853, 1.082, 23.975], [1.101, 6.014, 22.159], [8.163, 8.494, 19.826], [6.225, 0.541, 16.535], [6.405, 2.163, 20.16], [9.9, 5.784, 18.639], [2.853, 3.528, 23.925], [1.103, 2.233, 23.552], [8.182, 7.252, 18.12], [2.598, 10.087, 14.802], [8.121, 6.991, 15.897], [6.39, 7.277, 19.963], [5.698, 5.726, 13.678], [2.922, 0.476, 13.038], [9.677, 4.298, 14.246], [6.386, 5.925, 18.47], [0.783, 9.467, 18.096], [2.773, 9.927, 20.15], [5.679, 9.721, 12.4], [8.06, 4.749, 18.436], [8.407, 0.44, 14.525], [2.769, 5.117, 16.943], [7.806, 1.528, 16.085], [2.899, 2.115, 20.098], [1.167, 6.932, 18.282], [7.959, 1.986, 18.031], [9.691, 0.835, 16.514], [4.381, 9.338, 14.773]]}, "structure_after_r2SCAN": {"cell_angstrom": [10.5, 10.5, 29.0], "elements": "O Si Si O O Si Si O O Si O O Si O O O O O Si O O O O O O O O O Si O O Si O O O Si Si O O O Si O O O Si O O Si O O Si Si Si O Si O O O O Si O O Si Si Si O Si Si O O O O Hf Hf O Hf Hf O O O Hf Hf O O O O O O O O O O Hf O O O Hf Hf Hf O O O O O O Hf O Hf O O O O O O O O O Hf Hf Hf O O O Hf O O O Hf O O Hf Hf Hf O O Hf O O Hf O O Hf O Hf O Ta Ta O Tl O Tl Ta O O Tl O O Tl Ta O O O O O", "tags": "10001011111010010011000010101010111011110000100001011100011010100010011012111211221212221212222112122111222112121122222121111112121121222211112211111111111111111111", "positions_angstrom": [[10.131, 0.204, 9.605], [2.773, 7.508, 5.906], [5.548, 6.995, 6.71], [3.584, 1.217, 7.651], [2.59, 1.052, 10.212], [3.217, 6.475, 8.417], [10.388, 5.144, 10.419], [2.819, 2.948, 12.003], [4.576, 10.054, 9.407], [5.758, 9.998, 8.29], [8.343, 2.444, 9.021], [2.497, 7.604, 7.506], [2.254, 1.444, 11.762], [8.548, 8.969, 5.748], [0.393, 4.509, 6.485], [9.996, 9.369, 11.775], [6.854, 7.806, 7.222], [10.115, 5.268, 8.848], [3.834, 0.988, 9.215], [5.31, 9.603, 6.899], [9.142, 8.653, 8.319], [6.147, 5.694, 5.949], [2.276, 0.732, 5.519], [8.913, 0.657, 7.286], [1.357, 4.493, 10.577], [10.33, 0.14, 5.141], [0.636, 1.326, 11.837], [8.212, 4.478, 7.192], [9.926, 0.456, 11.194], [4.796, 1.503, 5.369], [9.274, 4.081, 11.009], [2.027, 4.667, 6.439], [2.974, 6.795, 9.967], [0.726, 10.386, 14.298], [5.012, 2.023, 9.615], [0.05, 9.358, 8.739], [5.401, 3.577, 9.446], [4.539, 7.799, 11.964], [9.553, 8.785, 15.458], [1.828, 7.939, 12.07], [6.69, 4.342, 6.649], [7.545, 0.778, 5.025], [4.416, 7.71, 5.754], [2.776, 3.269, 6.029], [9.771, 10.318, 14.936], [5.593, 3.934, 7.792], [2.401, 5.958, 5.471], [9.656, 5.201, 7.3], [9.346, 6.672, 6.69], [8.622, 1.51, 11.356], [8.824, 0.057, 5.754], [2.861, 4.353, 11.19], [0.43, 8.073, 11.263], [0.844, 8.404, 9.73], [1.202, 10.078, 5.846], [2.55, 5.073, 7.927], [4.798, 6.534, 8.071], [10.231, 6.575, 11.21], [4.128, 4.341, 10.119], [6.364, 1.635, 5.782], [6.728, 3.645, 10.472], [6.475, 1.238, 7.364], [8.223, 2.926, 10.566], [3.366, 1.736, 6.136], [7.773, 1.135, 8.348], [0.888, 9.844, 7.437], [3.205, 7.116, 11.57], [8.456, 7.984, 7.014], [6.737, 3.186, 5.537], [3.083, 5.583, 12.21], [7.124, 10.36, 9.157], [1.851, 8.677, 5.253], [4.573, 3.487, 19.553], [4.656, 2.278, 23.244], [6.985, 8.478, 15.278], [8.132, 3.36, 19.58], [1.283, 8.385, 19.586], [2.905, 1.13, 23.668], [8.096, 10.029, 18.158], [9.986, 6.351, 16.174], [2.903, 10.196, 22.141], [6.409, 10.194, 22.139], [0.801, 4.364, 17.925], [4.656, 3.531, 21.662], [6.79, 5.855, 16.218], [6.408, 8.822, 23.609], [9.906, 8.821, 23.62], [8.167, 8.783, 21.658], [6.362, 9.904, 20.012], [2.904, 6.383, 23.669], [8.278, 6.201, 13.997], [4.656, 0.807, 21.853], [9.904, 4.941, 22.145], [8.156, 6.059, 21.849], [6.407, 1.13, 23.667], [3.047, 7.456, 19.713], [9.92, 0.651, 18.368], [4.656, 7.529, 23.241], [4.679, 8.458, 19.519], [1.148, 8.783, 21.658], [8.158, 3.533, 21.66], [7.62, 3.116, 14.94], [9.946, 9.906, 19.992], [2.909, 0.492, 16.099], [1.155, 0.81, 21.852], [2.902, 4.942, 22.147], [4.654, 6.056, 21.854], [1.193, 3.271, 19.542], [9.781, 2.15, 19.689], [6.407, 3.571, 23.615], [4.924, 4.84, 17.998], [8.158, 0.81, 21.849], [4.677, 2.004, 18.049], [9.927, 7.369, 19.736], [1.155, 3.532, 21.665], [2.902, 8.822, 23.609], [6.406, 6.381, 23.668], [8.158, 2.277, 23.243], [6.406, 4.943, 22.144], [5.423, 9.131, 16.186], [4.657, 8.782, 21.658], [4.704, 9.943, 18.018], [5.242, 7.549, 17.529], [6.354, 0.793, 18.485], [2.198, 8.292, 15.219], [1.19, 1.65, 18.126], [9.894, 4.657, 20.048], [8.157, 7.529, 23.24], [6.418, 4.746, 19.977], [9.902, 3.569, 23.619], [0.712, 8.036, 16.414], [3.012, 0.815, 18.292], [1.152, 7.53, 23.242], [2.875, 4.586, 19.994], [9.903, 6.377, 23.67], [9.906, 10.191, 22.143], [9.906, 1.126, 23.67], [1.153, 6.058, 21.854], [8.209, 8.542, 19.53], [6.283, 0.56, 16.227], [6.464, 2.206, 19.861], [9.958, 5.823, 18.348], [2.906, 3.572, 23.62], [1.155, 2.276, 23.247], [8.203, 7.288, 17.817], [2.668, 10.058, 14.567], [8.156, 7.023, 15.618], [6.446, 7.313, 19.701], [5.999, 4.886, 13.93], [2.954, 0.506, 12.865], [9.948, 4.402, 14.162], [6.439, 5.956, 18.216], [0.818, 9.512, 17.804], [2.822, 9.964, 19.847], [5.941, 9.572, 12.306], [8.118, 4.791, 18.137], [8.465, 0.462, 14.237], [2.846, 5.256, 16.67], [7.838, 1.561, 15.783], [2.956, 2.154, 19.795], [1.218, 6.978, 17.991], [7.994, 2.041, 17.713], [9.718, 0.859, 16.233], [4.448, 9.341, 14.515]]}, "run_times": ["melt and quench of 2 cells with the learned potential PET-MAD, 64 runs (164 atoms): 2,117 to 5,622 s each on 4 vCPUs (AMD EPYC, Intel Xeon).", "r²SCAN relaxation, 128 runs (164 atoms): 115 to 777 s each on 16 vCPUs (AMD EPYC, Intel Xeon).", "HSE06 single point, 4 runs (164 atoms): 643 to 810 s each on 16 vCPUs (AMD EPYC)."]}